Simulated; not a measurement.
{"formula": "La12Fe6Ga", "space_group": "Im-3", "property": "relaxed structure and formation energy", "method": {"name": "r²SCAN", "program": "dft", "known_error": "On magnetic metals in our tests, it missed measured formation enthalpies by 0.08 eV per atom and volumes by 2% on average. Its competing phases and elements may have used any of our builds. Put on one zero, their energies agreed within 0.13 meV per atom in nine of ten, but about one magnetic run in fifty ended in another state."}, "notes": ["The hull is built from a list of measured and predicted phases of these elements, in the same method. Most of those were relaxed by a learned potential and then loosely by DFT, which in a few left the potential's cell as it was.", "In our tests the cohesive energies of 22 transition metals missed by 0.4 eV per atom on average, and a compound carries its elements' errors in proportion.", "The states at the Fermi level are averaged over about 0.1 eV.", "The formation energy is relative to double hcp La, ferromagnetic bcc Fe and α-Ga.", "Our list of phases has no other structure of this formula, so none was compared.", "r²SCAN puts the magnetic metals Cr, Fe and Co too low in energy beside many of their compounds, so one that has been made can seem unstable, most of all where that element is among its competing phases. In our tests, the formation energies of CoSb, Co₂P, Zr₂Co, HfCo₂, FeGe, FeSi and Cr₃Si lay about 0.1 to 0.2 eV per atom above measured ones, but those of Pt's alloys with Cr or Fe (CrPt₃, FePt, FePt₃ and Fe₃Pt) lay about as far below.", "r²SCAN can give a metal moments that are too large, or that the real one lacks, and can choose the wrong order."], "caution": "Some of these results are doubtful; see the notes after them.", "values": {"formation_energy_eV_per_atom": 0.089, "energy_above_hull_meV_per_atom": 169, "cohesive_energy_eV_per_atom": 4.02, "band_gap_eV": 0.0, "states_at_fermi_level_per_eV_per_atom": 0.99, "unenhanced_sommerfeld_coefficient_mJ_per_K2_per_mol_of_atoms": 2.32, "density_g_per_cm3": 6.4, "volume_Å3_per_atom": 28.31, "magnetic_order": "antiferromagnetic", "net_moment_μB_per_formula_unit": 0.0, "dimensions_of_bonding": 3, "is_polar": false, "nearest_neighbours_Å": {"Fe–Fe": 2.23, "La–Fe": 2.9, "La–Ga": 3.63}, "neighbours": {"La": "4 Fe (1 at 2.90, 2 at 3.09 and 1 at 3.68 Å), 1 Ga at 3.63 Å and 9 La (4 at 3.77, 4 at 3.78 and 1 at 3.97 Å)", "Fe": "1 Fe at 2.23 Å and 8 La (2 at 2.90, 4 at 3.09 and 2 at 3.68 Å)", "Ga": "12 La at 3.63 Å [icosahedron]"}, "energy_above_that_mixture_meV_per_atom": 169}, "structure": {"cell": {"a": 10.246}, "sites": [["La", "24g", 0, 0.1939, 0.2965], ["Fe", "12e", 0.109, 0, 0.5], ["Ga", "2a", 0, 0, 0]], "relaxed_in": "r²SCAN", "before_relaxation": {"source": "a guess, made by putting other elements into a known structure and scaling its cell", "space_group": "Im-3", "cell": {"a": 10.157}, "sites": [["La", "24g", 0, 0.1808, 0.3081], ["Fe", "12e", 0.126, 0, 0.5], ["Ga", "2a", 0, 0, 0]]}}, "notes_on_the_results": {"notes": ["DFT reaches this structure both by itself and after a learned potential has taken the relaxation's first steps. No distortion of lower symmetry was looked for, except any that an order of spins or orbitals brings, so the crystal may be unstable against one.", "A non-collinear magnetic order, of which none was calculated, is likely to be lower.", "In its magnetic order, a distortion strains the crystal by up to 1.8% and shifts atoms by up to 0.10 Å, which is averaged out in the structure that is given."]}, "run_times": {"relaxation_and_ground_state": ["The learned potential PET-OMat, first guess at the structure, which DFT may not use (19 atoms): 10 s on 4 vCPUs (AMD EPYC).", "r²SCAN single point, 5 runs (19 atoms): from 17 s (4×4×4 k-mesh, light settings) to 43 s (4×4×4 k-mesh, spin-polarised, light settings) on 4 vCPUs (Intel Xeon), summing to 2.6 min.", "r²SCAN single point, 14 runs (spin-polarised): from 18 s (19 atoms, 6×6×6 k-mesh) to 4.0 min (38 atoms, 108 k-points) on 16 vCPUs, summing to 16 min.", "r²SCAN relaxation, 4 runs (spin-polarised): from 12 s (19 atoms, 3×3×3 k-mesh, 5 steps) to 2.5 min (38 atoms, 54 k-points, 7 steps) on 16 vCPUs, summing to 5.2 min.", "r²SCAN single point with band energies (38 atoms, 108 k-points, bands at 72 k-points, spin-polarised): 3.0 min on 16 vCPUs (AMD EPYC).", "Together these used 6.7 vCPU-hours."]}}